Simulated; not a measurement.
{"formula": "Tb2Cu(SO4)2(OH)4", "space_group": "P2_1/c", "property": "a calculation that gave no result", "of": {"calculation": "Bader's analysis"}, "method": {"name": "Bader's analysis, for the crystal as relaxed in r²SCAN+U (U = 3 eV on Cu)", "program": "our DFT code"}, "notes": ["The remaining notes are on the crystal's structure and ground state.", "Tb is calculated as trivalent, with its 4f electrons held in the core, so their moment and levels are left out. Its PAW file is pslibrary's, regenerated with an added f projector that was set by agreement with VASP.", "Tb's filled 4f level can really lie above the anions' bands, and narrow the gap greatly.", "In our tests on ten oxides and oxychlorides of divalent Cu, the gap in r²SCAN with a U missed measured ones by 0.4 eV on average, and was from 1.0 too narrow to 0.4 too wide.", "r²SCAN+U can choose the wrong magnetic order, or give one to a crystal that really has none."], "structure": {"cell": {"a": 6.273, "b": 6.671, "c": 10.724, "beta": 98.17}, "sites": [["Tb", "4e", 0.0763, 0.0074, 0.3188], ["Cu", "2a", 0, 0, 0], ["H", "4e", 0.2497, 0.7139, 0.6238], ["H", "4e", 0.2736, 0.6207, 0.3868], ["S", "4e", 0.361, 0.1701, 0.629], ["O", "4e", 0.1046, 0.6826, 0.6376], ["O", "4e", 0.1219, 0.6573, 0.373], ["O", "4e", 0.1958, 0.0575, 0.5404], ["O", "4e", 0.2505, 0.1937, 0.744], ["O", "4e", 0.4102, 0.1387, 0.076], ["O", "4e", 0.449, 0.5426, 0.8391]], "relaxed_in": "r²SCAN+U (U = 3 eV on Cu)", "starting_structure": "a measured one from the Crystallography Open Database"}, "ground_state": {"method": "r²SCAN+U", "program": "our DFT code", "energy_above_hull_meV_per_atom": 0, "magnetic_order_without_4f_moments": "antiferromagnetic"}, "notes_on_the_results": {"notes": ["Our DFT code has no result, since this run didn't finish."]}, "run_times": {"this_calculation": ["Our DFT code, r²SCAN+U single point with Bader charges, stopped by an error, 2 runs (42 atoms, 90 k-points, spin-polarised): 4.8 to 5.0 min each on 16 vCPUs (AMD EPYC).", "Our DFT code, r²SCAN+U single point with Bader charges, stopped by an error (42 atoms, 90 k-points, spin-polarised): 3.0 min on 32 vCPUs (AMD EPYC).", "Together these used 4.2 vCPU-hours."]}}